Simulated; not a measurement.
{"formula": "AlO(OH)", "space_group": "Cmc2_1", "property": "band gap", "method": {"name": "HSE06, without phonons or spin–orbit coupling, but for the values that name the coupling", "program": "dft"}, "notes": ["Coordinates of k are in the reciprocal axes of the conventional cell.", "The remaining notes are on the crystal's structure and ground state.", "A real form can lie above another if it is made at high pressure or temperature. DFT can also misrank two forms, as r²SCAN puts rutile above anatase, and hcp Co above bcc."], "values": {"band_gap_eV": 7.34, "gap_type": "direct", "valence_top_at": "Γ", "conduction_bottom_at": "Γ", "least_direct_gap_eV": 7.34, "band_gap_with_spin_orbit_eV": 7.34}, "structure": {"cell": {"a": 2.86, "b": 11.986, "c": 3.696}, "sites": [["Al", "4a", 0, 0.1811, 0], ["O", "4a", 0, 0.2089, 0.5005], ["O", "4a", 0, 0.4214, 0.496], ["H", "4a", 0, 0.479, 0.6886]], "relaxed_in": "r²SCAN+rVV10", "starting_structure": "a measured one from the Crystallography Open Database"}, "ground_state": {"method": "r²SCAN+rVV10", "program": "dft", "energy_above_hull_meV_per_atom": 14, "band_gap_eV": 6.15, "magnetic_order": "none"}, "notes_on_the_results": {"notes": ["The valence bands are as high at the zone-boundary point k = (0, 1, 0), to within 0.01 eV.", "Spin–orbit coupling doesn't change the gap in r²SCAN on this structure, and so is taken not to change HSE06's.", "The remaining notes are on the crystal's structure and ground state.", "The crystal lies 14 meV per atom above another structure of this formula, a measured one (COD 9005758) in space group Pnma."], "on_the_method": {"known_error": "In our tests on 19 crystals other than halides to which it gave over 6 eV, HSE06 missed the measured gap, mostly an edge of absorption, by 0.65 eV on average, and was usually too narrow."}}, "run_times": {"this_property": ["HSE06 single point with band energies (8 atoms, 100 k-points, bands at 1 k-point): 11 s on 16 vCPUs (AMD EPYC).", "r²SCAN single point, 2 runs (8 atoms): 6 s (162 k-points) and 7 s (640 k-points) on 4 vCPUs (AMD EPYC).", "r²SCAN single point with band energies, 2 runs (8 atoms, 162 k-points): 5 s (bands at 16 k-points) and 8 s (bands at 190 k-points) on 4 vCPUs (AMD EPYC).", "r²SCAN+SOC single point with band energies (8 atoms, 162 k-points, with a search for the band edges over many further k-points): 8 s on 16 vCPUs (AMD EPYC).", "Together these used 6.8 vCPU-minutes.", "Of these, the runs added for a study of the band edges with spin–orbit coupling (methods run: r²SCAN, r²SCAN+SOC) used 3.9 vCPU-minutes.", "A calculation may also rest on runs that weren't added for it."]}}